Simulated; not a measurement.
{"formula": "CdSnP2", "space_group": "I-42d", "property": "the gap in a hybrid that is tuned to an exact condition in this crystal", "method": {"name": "an optimally tuned hybrid, starting from the crystal as relaxed in r²SCAN+rVV10", "program": "Our DFT code; Quantum ESPRESSO 7.5 and the patched development version 8.0dev_s227 for the tuning; Wannier90 4.0.3", "run_in": "an optimally tuned hybrid with spin–orbit coupling", "in_general": "It is a PBE-based variant of Wing et al.'s hybrid (arXiv:2012.03278). Exact exchange has a share 1/ε∞ at long range. At short range it is tuned until removing an electron from a valence Wannier function costs its level's depth. Elements beyond Ni bring spin–orbit coupling. On 16 simple solids' measured cells, ours missed measured gaps by 0.13 eV on average, 0.4 at worst, allowing for omitted zero-point motion. Quantum ESPRESSO gives the energies, Wannier90 the function, pydefect the images' term and our DFT code the bands. Our own scripts find the share and the function's level and spread, and take spin–orbit coupling and off-mesh edges from a simpler hybrid.", "caveats": ["With r²SCAN's permittivity in place of a hybrid's, this version's gaps lay 0.1 eV under the published method's on average in 16 solids, and 0.3 eV under at most."]}, "notes": ["The crystal as relaxed in r²SCAN+rVV10 was calculated, with no atom moved, in a hybrid based on PBE whose share of exact exchange changes smoothly with the distance between electrons, from one value to another, and is half-way at 1.3 Å. That distance, set by a range parameter of 0.2 per bohr, is held fixed. Quantum ESPRESSO and Wannier90 tuned the share, and our DFT code gave the bands."], "structure": {"cell": {"a": 5.911, "c": 11.551}, "sites": [["Cd", "4a", 0, 0, 0], ["Sn", "4b", 0, 0, 0.5], ["P", "8d", 0.2571, 0.25, 0.125]], "relaxed_in": "r²SCAN+rVV10", "starting_structure": "a calculated one from the Materials Project"}, "values": {"band_gap_by_the_optimally_tuned_hybrid_in_eV": 1.14, "excess_of_the_least_direct_gap_over_the_band_gap_by_the_optimally_tuned_hybrid_in_eV": 0, "tuned_share_of_exact_exchange_at_short_range_in_%": 20.2, "spread_of_the_Wannier_function_that_it's_tuned_on_in_Å²": 4.04}, "notes_on_the_results": {"notes": ["At long range the share is 9.4%, the inverse of the electronic permittivity, which by perturbation theory in r²SCAN is 10.6, the mean of the principal values 10.5, 10.5 and 10.8.", "The share at short range was tuned on a Wannier function of the topmost isolated valence bands (5 per formula unit). Of the functions nearest to P, which make up 91% of the levels near the valence top, it had the highest mean level in a first trial. Its centre is at P, and its spread is 4.04 Å².", "In exact theory, taking an electron out of the highest filled level costs just that level's depth. A solid's bands are too spread out to show whether a hybrid obeys this, so it is asked of the function. In a cell of 40 atoms, with 0.20 eV added for the hole's periodic images, taking the electron out cost within 0.01 eV of the depth at a share of 20%, and 0.05 eV less than the depth at a share of 24%. A straight line through those gives the tuned share, 20.2%. An error of a tenth in the images' term would move that by 1.5 points.", "Band gap in the tuned hybrid, with spin–orbit coupling: 1.14 eV, direct, at Γ. Without the coupling the band gap is 1.15 eV."]}, "run_times": {"this_calculation": ["Our DFT code, r²SCAN DFPT permittivity and Born charges with their ground state, 2 runs (8 atoms): 2.6 min (147 k-points, 256-point k-mesh for the field's response in a reduced basis) and 11 min (432 k-points, 1,512-point non-uniform k-mesh for the field's response in a reduced basis) on 16 vCPUs (Intel Xeon).", "pydefect, image-charge correction: 2 s on 4 vCPUs (AMD EPYC).", "Our DFT code, PBE-based global hybrid single point (8 atoms, 75 k-points): 19 s on 16 vCPUs (AMD EPYC).", "Our DFT code, range-separated hybrid single point (8 atoms, 75 k-points): 23 s on 16 vCPUs (AMD EPYC).", "Our DFT code, r²SCAN+SOC single point with band energies (8 atoms, 75 k-points, with a search for the band edges over many further k-points): 22 s on 16 vCPUs (AMD EPYC).", "Our DFT code, PBE-based global hybrid+SOC single point (8 atoms, 75 k-points): 1.8 min on 16 vCPUs (AMD EPYC)."]}}